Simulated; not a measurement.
{"formula": "Ba2Zn3", "space_group": "Cmcm", "property": "Bader charges", "method": {"name": "r²SCAN, with Bader's analysis of the density", "program": "our DFT code", "known_error": "In our tests on over 100 crystals, our DFT code's and VASP's mean charges of an element differed by 0.01 e in the median, and by about 0.3 e at most, in perchlorates, where our DFT code's match a calculation with all the electrons."}, "notes": ["Sites are numbered by element in the order of the structure's list, and are given only where an element's atoms differ by 0.05 e or more.", "A Bader charge is not an oxidation state: in a salt it's usually smaller, and in an alloy it also counts how the atoms share the space.", "Our own script averages the atoms' charges, and gives any maximum of the density on a bond between two like atoms of a non-metal or metalloid to those atoms.", "Electrons between the atoms, as in an electride, count as an atom's unless the density has a maximum there."], "caution": "The crystal's structure or ground state is in some doubt; see the notes after the results.", "values": {"mean_charges_e": {"Ba": 1.09, "Zn": -0.72}, "charges_of_unlike_sites_e": {"Ba1": 1.17, "Ba2": 1.0, "Zn1": -0.62, "Zn2": -0.59, "Zn3": -0.96}, "mean_basin_volumes_Å3": {"Ba": 33.5, "Zn": 30.4}}, "structure": {"cell": {"a": 4.579, "b": 29.829, "c": 4.638}, "sites": [["Ba", "4c", 0, 0.0666, 0.25], ["Ba", "4c", 0, 0.8018, 0.25], ["Zn", "4c", 0, 0.3874, 0.25], ["Zn", "4c", 0, 0.4774, 0.25], ["Zn", "4c", 0, 0.6574, 0.25]], "relaxed_in": "r²SCAN", "starting_structure": "a guess, made by putting other elements into a known structure and scaling its cell"}, "ground_state": {"method": "r²SCAN", "program": "our DFT code", "energy_above_hull_meV_per_atom": 33, "magnetic_order": "none"}, "notes_on_the_results": {"notes": ["The remaining notes are on the crystal's structure and ground state.", "The crystal lies 33 meV per atom above another structure of this formula, one from Alexandria in space group Immm."]}, "run_times": {"this_property": ["Our DFT code, r²SCAN single point with Bader charges (10 atoms, 432 k-points): 12 s on 16 vCPUs (AMD EPYC)."]}}